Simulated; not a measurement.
{"formula": "SrTmAgSe3", "space_group": "P2_1/m", "property": "orbital make-up of the electronic states", "method": {"name": "r²SCAN+rVV10, with Löwdin's projections of the states", "program": "our DFT code", "known_error": "In our tests on 61 crystals, our DFT code and VASP agreed within 0.05 eV on a centre and 1 point on a share nine times in ten, but another choice of orbitals often changes a share by 10 to 60% of itself, and typically moves a centre by 0.1 eV, or by 0.3 for an early metal's d and 0.7 for a metal's p."}, "notes": ["Our DFT code projects the states on free atoms' orbitals, made orthogonal by Löwdin's method, and our own script averages over energy, so counts and shares are approximate.", "A shell's centre is the mean energy of the middle 80% of its filled states, over all its element's atoms, and its marks are the means around their 10% and 90% points. Its count includes its share of the bonds, so a formally empty shell has one too.", "Energies are from the valence-band top, and states are counted down to −12 eV, or −17 for Tm 5d and Se 4p. A shell may have gaps between its marks, so its centre is a mean and needn't be a level. Weight in a distant band can pull a mark far out, and the centre too.", "The shares of the highest filled and the lowest empty state are means over any states that are degenerate with them. Those within 0.3 eV can differ, since a flatter band nearby can outweigh that state.", "The rest of the states lies in shells that aren't named, such as most elements' outer s, or in no orbital, as between the atoms. Most metals' empty p shells aren't projected on, so their neighbours' counts and shares take in part of that weight.", "The empty d shell of Sr is projected on for the shares, and not for the counts.", "The d shells of Sr and Tm are wide enough to take in part of the neighbours' states, so their weight in the filled states can be too high.", "These states are calculated without spin–orbit coupling, which would split Se 4p.", "The remaining notes are on the crystal's structure and ground state.", "Tm is calculated as trivalent, with its 4f electrons held in the core, so their moment and levels are left out. Its PAW file is pslibrary's, regenerated with an added f projector that was set by agreement with VASP.", "Tm's empty 4f level may really lie below the conduction band, and narrow the gap.", "r²SCAN+rVV10 puts Cu's and Ag's filled d levels too high, so such a compound's gap is typically 0.6 to 1.1 eV too narrow, and can close."], "structure": {"cell": {"a": 8.27, "b": 4.115, "c": 9.234, "beta": 104.93}, "sites": [["Ag", "2e", 0.0904, 0.25, 0.0862], ["Sr", "2e", 0.2047, 0.25, 0.7475], ["Tm", "2e", 0.678, 0.25, 0.6635], ["Se", "2e", 0.0972, 0.25, 0.3717], ["Se", "2e", 0.5594, 0.25, 0.3471], ["Se", "2e", 0.7325, 0.25, 0.9784]], "relaxed_in": "r²SCAN+rVV10", "starting_structure": "a calculated one from the Alexandria database"}, "values": {"filled_shells": {"Ag 4d": {"electrons_per_atom": 9.8, "centre_eV": -4.13, "lower_mark_eV": -5.0, "upper_mark_eV": -2.1}, "Tm 5d": {"electrons_per_atom": 1.9, "centre_eV": null, "lower_mark_eV": null, "upper_mark_eV": -1.5}, "Se 4p": {"electrons_per_atom": 4.9, "centre_eV": -2.47, "lower_mark_eV": -4.4, "upper_mark_eV": -1.0}}, "shares_within_0.3_eV_of_the_valence_band_top_percent": {"Se 4p": 73, "Ag 4d": 19, "Sr 4d": 4, "Tm 5d": 3, "the rest": 1}, "shares_within_0.3_eV_of_the_conduction_band_bottom_percent": {"Tm 5d": 53, "Sr 4d": 29, "Se 4p": 8, "Ag 4d": 1, "the rest": 9}, "shares_of_the_highest_filled_state_percent": {"Se 4p": 77, "Ag 4d": 18, "Sr 4d": 3, "Tm 5d": 2, "the rest": 1}, "shares_of_the_lowest_empty_state_percent": {"Tm 5d": 52, "Sr 4d": 32, "Se 4p": 6, "Ag 4d": 1, "the rest": 10}}, "ground_state": {"method": "r²SCAN+rVV10", "program": "our DFT code", "energy_above_hull_meV_per_atom": 1, "magnetic_order_without_4f_moments": "none"}, "notes_on_the_results": {"notes": ["Part of Tm 5d lies far down, among the s bands, which pull its lower mark down to −11.9 eV, and can pull its centre too, which comes out at −3.68 eV, so neither is given as a value."]}, "run_times": {"this_property": ["Our DFT code, r²SCAN+rVV10 single point with density of states, 2 runs (12 atoms, 72 k-points, 686-point k-mesh for the density of states): 49 to 57 s each on 16 vCPUs (Intel Xeon).", "Of these, the runs added for the analysis of the shells (methods run: r²SCAN+rVV10) used 13 vCPU-minutes.", "Of these, the runs added for the analysis of the band edges (methods run: r²SCAN+rVV10) used 15 vCPU-minutes.", "A calculation may also rest on runs that weren't added for it."]}}